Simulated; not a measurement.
{"formula": "GaTeCl", "space_group": "Pnnm", "property": "point defect", "of": {"defect": "interstitial Cl"}, "method": {"name": "HSE06 supercell at one k-point, with the atoms held where r²SCAN+rVV10 left them after a search in PBEsol, and corrected for its size", "program": "VASP 6.6.1, with our DFT code for the band gap and the permittivities, and pydefect 0.10.1 for the correction"}, "notes": ["Charges from +1 to −1 were calculated, in a supercell of 48 atoms whose images lie 10.0 Å apart. There, at one mean-value k-point, away from Γ, VASP relaxed nine defect structures with PBEsol, and then, with r²SCAN+rVV10, the best at each charge that the defect held. A relaxation stops, often at its first step in the second functional, once it is predicted to gain under 4 meV more in the first or 8 meV in the second, and that gain is counted. One that runs out of steps may have up to 50 meV left. The size correction (after Kumagai and Oba) uses a static permittivity of 5.5 to 11.6 by axis.", "Only its likeliest places were calculated, so a lower one may have been missed. Only the nearest neighbours are listed, so longer bonds may be left out.", "The remaining notes are on the crystal's structure and ground state.", "The gap in r²SCAN+rVV10 is typically 20 to 30% too narrow, by our tests.", "With spin–orbit coupling a gap in r²SCAN+rVV10 is usually too narrow, so it needn't be nearer the real one than the gap without."], "caution": "Some of these results are doubtful; see the notes after them.", "values": {"host_band_gap_eV": 3.03, "stable_charges": [1, -1], "transition_levels": [{"charges": "+1/-1", "above_valence_band_eV": 1.31, "below_conduction_band_eV": 1.72}]}, "structure": {"cell": {"a": 5.847, "b": 14.401, "c": 4.086}, "sites": [["Ga", "4g", 0.0168, 0.1875, 0], ["Te", "4g", 0.2417, 0.3455, 0], ["Cl", "4g", 0.2622, 0.0727, 0]], "relaxed_in": "r²SCAN+rVV10", "starting_structure": "a measured one from the Crystallography Open Database"}, "ground_state": {"method": "r²SCAN+rVV10", "program": "our DFT code", "energy_above_hull_meV_per_atom": 0, "magnetic_order": "none"}, "notes_on_the_results": {"notes": ["VASP then ran HSE06 on four of the defect's structures and on the perfect cell, with the atoms held. Those are the states that were stable in r²SCAN or might become so, and the hybrid hasn't tested any other charge. The valence-band top is the perfect cell's highest level, moved by r²SCAN's step from its k-point to the true top, and the gap of 3.0 eV is HSE06's by our DFT code. These values leave out spin–orbit coupling, which narrows the ground state's gap by 0.16 eV.", "As the Fermi level rises through the gap, the defect's charge goes from +1 to −1. (+1/−1) lies 1.31 eV above the valence-band top and 1.72 eV below the conduction-band bottom. It takes more than one electron at once (negative U), and there the charge 0 lies 0.72 eV higher.", "Counting from the valence-band top, the study from r²SCAN+rVV10's energies, in the same gap, has (+1/−1) at 1.18 eV.", "At a charge of −1, it has 2 Ga at 2.43 to 2.51 Å, and 2 Cl atoms have moved 0.9 to 1.1 Å away from it. At a charge of +1, it has 1 Te at 2.32 Å, and one Ga atom has moved 1.5 Å away from it.", "HSE06 often makes so wide a gap too narrow, by a few tenths of an eV or, in the widest, by over 2 eV, so levels may lie further from one edge or both than is given, and one just inside the true gap may be missed.", "The remaining notes are on the crystal's structure and ground state.", "Learned potentials relaxed some other structures of this formula and put them higher, and DFT didn't calculate them, so one may still be lower."], "on_the_method": {"known_error": "This sort of defect wasn't checked systematically, but donors' levels deeper than 0.1 eV were 0.3 eV from measured ones on average, and anion vacancies' 0.5 eV."}}, "run_times": {"this_property": ["Our DFT code, r²SCAN single point, 2 runs (12 atoms): 10 s (24 k-points) and 18 s (112 k-points) on 4 vCPUs (AMD EPYC).", "Our DFT code, r²SCAN single point with band energies (12 atoms, 24 k-points, bands at 58 k-points): 9 s on 16 vCPUs (AMD EPYC).", "Our DFT code, r²SCAN single point with band energies, 2 runs (12 atoms, 24 k-points): 8 s (bands at 7 k-points) and 17 s (bands at 27 k-points) on 4 vCPUs (AMD EPYC).", "Our DFT code, HSE06 single point with band energies (12 atoms, 24 k-points, bands at 2 k-points): 72 s on 16 vCPUs (AMD EPYC).", "Our DFT code, r²SCAN single point with band energies (12 atoms, 64 k-points, bands at 4 k-points): 17 s on 4 vCPUs (Intel Xeon).", "Our DFT code, r²SCAN DFPT Γ-point phonons, permittivity and Born charges with their ground state (12 atoms, 48 k-points, 210-point k-mesh for the density and further k-points of its own for the field's response): 1.7 min on 16 vCPUs (AMD EPYC).", "pydefect, finite-size charge corrections, 20 runs: 2 to 5 s each on 4 vCPUs (AMD EPYC), summing to 56 s.", "Its runs, timed or not, include those on the perfect crystal, and the semilocal search for the defect's structures."]}}